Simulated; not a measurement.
{"formula": "LiSn3I8", "space_group": "R-3m", "property": "electric field gradients and quadrupole couplings", "method": {"name": "r²SCAN+rVV10", "program": "dft", "known_error": "In our tests on 74 crystals, 83 quadrupole couplings of various elements lay typically 10% from the measured ones, and within 25% four times in five, though small ones can be far off."}, "notes": ["The gradients are for atoms at rest. Vzz is the tensor's principal value of largest size. A coupling is the size of eQVzz/h, for the isotope's tabulated quadrupole moment Q (Stone, IAEA, INDC(NDS)-0833, 2021). A site's number counts its element's sites in the structure's order.", "Spin–orbit coupling is left out, which can move the gradients at and beside Sn and I. In our tests it moved some heavy elements' by next to nothing, and Bi's in Bi₂Se₃ by over half."], "caution": "Some of these results are doubtful; see the notes after them.", "structure": {"cell": {"a": 8.653, "c": 20.914}, "sites": [["Li", "3a", 0, 0, 0], ["Sn", "9e", 0.5, 0, 0], ["I", "6c", 0, 0, 0.2415], ["I", "18h", 0.1614, 0.8386, 0.0855]], "relaxed_in": "r²SCAN+rVV10", "starting_structure": "a calculated one from the Alexandria database"}, "values": {"sites": {"Li": {"Vzz_1e21_V_per_m2": -0.01}, "Sn": {"Vzz_1e21_V_per_m2": 3.92, "asymmetry": 0.11}, "I1": {"Vzz_1e21_V_per_m2": 11.3, "asymmetry": 0.02, "Vzz_axis": "along c", "isotope": "127I", "quadrupole_coupling_size_MHz": 187, "highest_NQR_line_MHz": 56.2}, "I2": {"Vzz_1e21_V_per_m2": -26.1, "asymmetry": 0.43, "Vzz_axis": "towards a neighbouring Li", "isotope": "127I", "quadrupole_coupling_size_MHz": 434, "highest_NQR_line_MHz": 126}}}, "ground_state": {"method": "r²SCAN+rVV10", "program": "dft", "energy_above_hull_meV_per_atom": 21, "magnetic_order": "none"}, "notes_on_the_results": {"notes": ["By Löwdin's projections, I1's p orbital along the axis of Vzz holds 1.68 electrons, and the two across it 1.72 each on average; I2's p orbital along the axis of Vzz holds 1.91 electrons, and the two across it 1.69 each on average. These counts move charge from anions to cations, so they compare only between sites with like neighbours, and to about 0.03 electron. In our tests such counts followed large changes of a gradient, but not always those of about 10%.", "At Li and Sn, a coarser mesh of k-points may change the gradient by up to a quarter, or by 0.04 × 10²¹ V/m² where it is small.", "At Li the asymmetry comes out as 0.17, and 7Li's coupling and highest NQR line as 0.0072 and 0.0036 MHz. Only Vzz is given as a value, and it shows only that the gradient is near zero, since in a metal so small a one may be mostly the k-mesh's noise.", "The remaining notes are on the crystal's structure and ground state.", "The crystal's relaxation began in space group C2/m with 12 atoms in the primitive cell, and ended within 0.03 Å of the higher symmetry of space group R-3m.", "The ground state's Fermi level lies about 0.2 eV below a gap of about 2.2 eV, with 1 hole between them for every 12 atoms.", "In our runs, under 1% of the halogen-rich crystals that began from a measured structure were metals without moments. So the real crystal may distort, split its valences or take moments, and have a gap, though HSE06 seldom opened one in such a metal's own structure."]}, "run_times": {"this_property": ["r²SCAN+rVV10 single point with electric field gradients, 2 runs (12 atoms): 30 s (192 k-points) and 1.8 min (432 k-points) on 16 vCPUs (Intel Xeon).", "r²SCAN+rVV10 single point (12 atoms, 192 k-points): 52 s on 16 vCPUs (Intel Xeon).", "Together these used 50 vCPU-minutes."]}}